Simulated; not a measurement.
{"formula": "BaLa2PtO5", "space_group": "P4/mbm", "property": "point defect", "of": {"defect": "Mg on La's site"}, "method": {"name": "r²SCAN supercell at one k-point, searched from several starting structures in PBEsol, corrected for its size, and set against HSE06's band edges", "program": "VASP 6.6.1, with our DFT code for the band edges and the permittivity, and pydefect 0.10.1 for the correction", "known_error": "Twenty-four acceptors' levels were 0.26 eV from measured ones on average, and mostly too deep, and localised holes were up to 0.8 eV too deep; formation energies were 0.5 eV off for Schottky and Frenkel pairs, nearly all in halides, and a like calculation of neutral oxygen vacancies was 0.8 eV off."}, "notes": ["Charges from +1 to −1 were calculated, in a supercell of 72 atoms whose images lie 11.4 Å apart. There, at one mean-value k-point, away from Γ, VASP relaxed eight defect structures with PBEsol, and then, with r²SCAN, the best at each charge that the defect held. A relaxation stops, often at its first step in the second functional, once it is predicted to gain under 4 meV more in the first or 8 meV in the second, and that gain is counted. One that runs out of steps may have up to 50 meV left. The size correction (after Kumagai and Oba) uses a static permittivity of 27 to 31 by axis.", "Only the nearest neighbours are listed, so longer bonds may be left out. In such a compound of Pt, HSE06's gap may be too wide as well as too narrow, and the levels' depths err with it. The edges' error also passes into the formation energies of charged states, and of those with a shallow or localised carrier.", "The remaining notes are on the crystal's structure and ground state.", "In our tests on compounds of Rh, Ir, Pd, Pt or Au with oxygen or a halogen, the gap in r²SCAN was typically 30 to 50% narrower than HSE06's, which may itself be too wide.", "With spin–orbit coupling a gap in r²SCAN is usually too narrow, so it needn't be nearer the real one than the gap without."], "caution": "Some of these results are doubtful; see the notes after them.", "values": {"host_band_gap_eV": 3.67, "stable_charges": [0, -1], "further_charges_may_be_stable": true, "transition_levels": [{"charges": "0/-1", "above_valence_band_eV": 0.57, "below_conduction_band_eV": 3.1, "kind": "hole localised at the defect"}], "formation_energy_with_fermi_level_at_valence_band_top_eV": {"0": 1.93, "-1": 2.5}, "formation_energy_with_fermi_level_in_mid_gap_eV": 0.67, "growth_for_these_energies": {"favours_the_defect": "most", "chemical_potentials_from_elements_at_0_K_eV": {"Mg": -4.55, "La": -7.27}, "in_equilibrium_with": ["solid MgO from the Materials Project", "solid Ba₄Pt₃O₉ from the Materials Project", "solid La₂MgPtO₆ (structure by analogy)"]}, "unpaired_electrons": {"0": 1, "-1": 0}, "capture_of_a_carrier": {"charge_before": 0, "captures": "electron", "zero_phonon_line_eV": 3.1, "relaxation_energy_eV": 0.64, "mean_phonon_energy_meV": 69, "huang_rhys_factor": 9.3, "classical_barrier_to_nonradiative_capture_eV": 2.35, "emission_peak_if_radiative_eV": 2.46, "emission_width_at_300_K_eV": 0.53}}, "structure": {"cell": {"a": 6.908, "c": 5.945}, "sites": [["Ba", "2a", 0, 0, 0], ["La", "4h", 0.1753, 0.6753, 0.5], ["Pt", "2d", 0, 0.5, 0], ["O", "2b", 0, 0, 0.5], ["O", "8k", 0.3586, 0.8586, 0.2464]], "relaxed_in": "r²SCAN", "starting_structure": "a measured one from the Crystallography Open Database"}, "ground_state": {"method": "r²SCAN", "program": "our DFT code", "energy_above_hull_meV_per_atom": 0, "magnetic_order": "none"}, "notes_on_the_results": {"notes": ["Aligned by the mean electrostatic potential, HSE06's valence-band top lies 0.78 eV below r²SCAN's, and its conduction-band bottom 0.19 eV above r²SCAN's, whose gap is 2.70 eV with the supercell's settings. These values leave out spin–orbit coupling, which narrows the ground state's gap by 0.14 eV. Unless it is said below, a deep level stays put while those edges move, so its depth changes by that edge's shift.", "At the level (0/−1) the hole is localised on a single Pt (one with 4 O neighbours). Its energy is taken from the orbital that it empties, in the distorted cell with that orbital filled, since r²SCAN would spread it out, and moves with the valence-band top from r²SCAN to HSE06. It isn't known whether the defect can turn positive, since no starting structure put a second hole into the first one's distortion.", "At a charge of −1, it has 5 O at 2.02 to 2.49 Å, where La had 8 O at 2.34 to 2.67 Å (of which 3 O are now 3.19 to 3.34 Å away), and lies 0.6 Å off the site. At a charge of 0 the defect has the localised hole. 62% of its orbital is on one Pt, with 22% in all on three O nearby. The Pt's 4 bonds to O, of 2.02 Å, shorten by between 0.04 and 0.06 Å.", "At a charge of 0 the defect can capture an electron from the conduction-band bottom, which frees 3.10 eV. The atoms then move, by 2.1 amu^½ Å in mass-weighted distance, and give 0.64 eV to phonons, so the emission peaks at 2.46 eV. Of that relaxation, 0.27 eV is the correction for the cell's size, mostly for the ions' polarisation beyond it. The motion and its forces are only those within the cell. By the forces that set off that motion, the phonons' mean energy is 69 meV, and so the Huang–Rhys factor is 9.3. That makes the band 0.50 eV wide at half its height in the cold, and 0.53 eV at 300 K. The two states' parabolas cross 2.4 eV up, which is the classical barrier to capture without light. Any error in HSE06's gap passes into these energies. Stiff modes rule the phonons' mean energy, so the Huang–Rhys factor is a lower bound. The electron is taken from its band's edge, though by this method it first traps itself in this crystal, by 0.69 eV, which would lower the zero-phonon line by as much. In our tests in GaN, this method's emission peaks were 0.15 to 0.9 eV too low.", "Much of the conduction-band bottom lies on La, whose 4f levels r²SCAN misplaces, so the defect's levels are less sure than usual.", "By this method a hole also traps itself in the perfect crystal, by 0.37 eV, so no more than the rest of its depth binds it to the defect.", "O₂ is taken as no richer than at 1000 K and 1 bar, and all else is at 0 K. With the Fermi level less than 1.17 eV below the conduction-band bottom its energy is below zero, so it would form until it had pushed the Fermi level back."]}, "run_times": {"this_property": ["Our DFT code, r²SCAN single point (18 atoms, 36 k-points): 10 s on 4 vCPUs (AMD EPYC).", "Our DFT code, HSE06 single point with band energies (18 atoms, 36 k-points, bands at 4 k-points): 2.1 min on 16 vCPUs (AMD EPYC).", "Our DFT code, r²SCAN single point with band energies (18 atoms, 5×5×5 k-mesh, bands at 4 k-points): 15 s on 4 vCPUs (AMD EPYC).", "Our DFT code, r²SCAN DFPT Γ-point phonons, permittivity and Born charges with their ground state (18 atoms, 36 k-points, further k-points of its own for the field's response): 43 s on 16 vCPUs (AMD EPYC).", "pydefect, finite-size charge corrections, 18 runs: 2 to 4 s each on 4 vCPUs (AMD EPYC), summing to 48 s.", "Its runs, timed or not, include those on the perfect crystal, and any on an element, but not those behind its hull of competing phases."]}}